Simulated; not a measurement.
{"material": "amorphous Sn₅₇Ga₃₄In₉ oxide", "family": "amorphous oxide semiconductors", "design": {"base": "Sn", "second": "In", "second_percent": 9, "third": "Ga", "third_percent": 34, "fourth": null, "fourth_percent": 0}, "nominal_atomic_percent": {"Ga": 12.21, "In": 3.23, "O": 64.09, "Sn": 20.47}, "method": "The learned potential PET-MAD-S 1.6 cooled 6 melts of about 103 atoms (starting temperature 3400 to 3900 K) at 74 to 86 K/ps, with its pressure corrected to DFT's, to 45% of their starting temperature, and then to 300 K in a few ps. r²SCAN+rVV10 then relaxed each glass's atoms and volume at 0 K. Springs kept the hot anions from pairing. So fast a quench leaves more disorder than a real glass has, and the composition may really crystallise or unmix. VASP then calculated the cells in r²SCAN+rVV10 at one k-point, without spin. A cell counts as relaxed if no force is over 0.15 eV/Å. A learned potential proposes how the ions follow a strain or a field, and directions in which it slides are pinned. That can leave one cell's modulus a fifth too high. The moduli are Voigt's averages, an upper bound. Neighbours are counted within 1.32 times the cation's usual distance to its three nearest anions, and their means are over the cations. The mean bond length averages each kind of bond's median. The formation energy is from the elements' crystals and molecules, whose runs had their own cutoff and k-meshes, with no correction. The electrons' responses are plain r²SCAN's. ε∞ is from our DFT code, by perturbation theory on a 3×3×3 mesh, with the cells as VASP had relaxed them. The ions' part of κ is VASP's, with Born charges from a finite field at one k-point. The spectrum is VASP's, of independent electrons on a 3×3×3 mesh, with the empty bands raised by HSE06's shift. Tauc's line is fitted where α is 30,000 to 200,000 per cm, and no gap is given where it ends well below the cells' lowest transitions. The index is at 633 nm, from our DFT code's ε∞, with that spectrum's dispersion.", "check_against_measurements": {"summary": "Against measurements on dense films and bulk glasses of oxides and oxynitrides, this method's mean error, and its root-mean-square error in a change, were: density 1% low and 5% (45 cases); Young's modulus 18% low and 21% (29 cases); index 1% high and 3% (34 cases); dielectric constant κ 3% low and 37% (76 cases); Tauc gap 13% low and 23% (31 cases, and 1 with no value). Over amorphous materials of all sorts, they were 1% high and 2% for 50 bond lengths, and 1% high and 13% for 53 coordination numbers. No formation energy or thermal conductivity was compared. Those cases had ε∞ from VASP's finite field at one k-point, so the index and κ with our DFT code's ε∞ haven't been compared with measurements.", "properties": {"density": {"bar": "met", "least_change_taken_as_resolved": "12%"}, "Young's modulus": {"bar": "missed, with an error in a change of 21% (23% among films), against a bar of 11% and 64% for predicting no change", "least_change_taken_as_resolved": "26%"}, "refractive index": {"bar": "missed, with an error in a change of 4.1% among films, against a bar of 3.5% and 19% for predicting no change", "least_change_taken_as_resolved": "7%"}, "dielectric constant κ": {"bar": "missed, with an error in a change of 37% (45% among films), against a bar of 15% and 90% for predicting no change", "least_change_taken_as_resolved": "57%"}, "mean bond length": {"bar": "missed, with an error in a change of 2.7% among films, against a bar of 2% and 22% for predicting no change", "least_change_taken_as_resolved": "4%"}, "mean coordination number": {"bar": "missed, with an error in a change of 13% (15% among films), against a bar of 10% and 69% for predicting no change", "least_change_taken_as_resolved": "17%"}}}, "density_g_per_cm3": {"mean": 6.24, "standard_error": 0.061, "cells": 6}, "youngs_modulus_gpa": {"mean": 128.27, "standard_error": 5.001, "cells": 6}, "refractive_index": {"mean": 2.071, "standard_error": 0.014, "cells": 4}, "static_dielectric_constant": {"mean": 14.411, "standard_error": 0.78, "cells": 4}, "mean_coordination": {"mean": 5.45, "standard_error": 0.032, "cells": 6}, "mean_bond_length_angstrom": {"mean": 2.027, "standard_error": 0.002, "cells": 6}, "formation_energy_ev_per_atom": {"mean": -1.831, "standard_error": 0.006, "cells": 6}, "reuss_lower_bound_on_youngs_modulus_gpa": 118.832, "neighbours": {"Ga": {"O": {"number": 4.658, "median_distance_angstrom": 1.902}}, "In": {"O": {"number": 6.05, "median_distance_angstrom": 2.171}}, "O": {"Ga": {"number": 0.894, "median_distance_angstrom": 1.902}, "In": {"number": 0.306, "median_distance_angstrom": 2.171}, "Sn": {"number": 1.856, "median_distance_angstrom": 2.063}}, "Sn": {"O": {"number": 5.833, "median_distance_angstrom": 2.063}}}, "notes_on_the_results": {"remarks": ["HSE06's highest filled and lowest empty levels at Γ, which may be a defect's, lie 2.35, 2.63, 2.64, 2.53 eV apart in the cells. It puts the six levels on each side of the gap 1.14 eV further apart, on average, than r²SCAN does.", "No Tauc gap is given, since the fitted line ends below the cells' lowest transitions.", "The cells' own indices are 2.064, 2.081, 2.035, 2.104, and those cells' mean density is 6.234 g/cm³."]}, "run_times": ["r²SCAN response to a field in our DFT code, 4 runs (103 atoms): 30 to 36 s each on one H100."]}